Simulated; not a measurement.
{"formula": "Mg6Ag5Au", "space_group": "Cmmm", "property": "relaxed structure and formation energy", "method": {"name": "r²SCAN", "program": "dft", "known_error": "On alloys and other crystals with few anions or none in our tests, it missed measured formation enthalpies by 0.05 eV per atom and volumes by 1.5% on average. Its competing phases and elements may have used any of our builds. Put on one zero, their energies agreed within 0.13 meV per atom in nine of ten, but about one magnetic run in fifty ended in another state."}, "notes": ["A learned potential took the relaxation's first steps, and DFT finished it. No distortion of lower symmetry was looked for, except any that an order of spins or orbitals brings, so the crystal may be unstable against one.", "The values with spin–orbit coupling rest on a further run, with no atom moved. All the others leave it out.", "The hull is built from a list of measured and predicted phases of these elements, in the same method. Most of those were relaxed by a learned potential and then loosely by DFT, which in a few left the potential's cell as it was.", "In our tests the cohesive energies of 22 transition metals missed by 0.4 eV per atom on average, and a compound carries its elements' errors in proportion.", "The states at the Fermi level are averaged over about 0.1 eV.", "A label such as Mg1 counts that element's sites, in the structure's order.", "The formation energy is relative to hcp Mg, fcc Ag and fcc Au.", "Our list of phases has no other structure of this formula, so none was compared."], "values": {"formation_energy_eV_per_atom": -0.285, "energy_above_hull_meV_per_atom": 0, "cohesive_energy_eV_per_atom": 2.62, "band_gap_eV": 0.0, "states_at_fermi_level_per_eV_per_atom": 0.26, "unenhanced_sommerfeld_coefficient_mJ_per_K2_per_mol_of_atoms": 0.62, "density_g_per_cm3": 6.81, "volume_Å3_per_atom": 17.92, "magnetic_order": "none", "formation_energy_with_spin_orbit_eV_per_atom": -0.289, "band_gap_with_spin_orbit_eV": 0.0, "states_at_fermi_level_with_spin_orbit_per_eV_per_atom": 0.26, "dimensions_of_bonding": 3, "is_polar": false, "nearest_neighbours_Å": {"Mg–Au": 2.82, "Mg–Ag": 2.83}, "neighbours": {"Mg1": "2 Au at 2.83 Å, 6 Ag (4 at 2.88 and 2 at 2.89 Å) and 6 Mg (1 at 3.18, 4 at 3.29 and 1 at 3.33 Å)", "Mg2": "1 Au at 2.82 Å, 7 Ag at 2.83 to 2.89 Å and 6 Mg at 3.24 to 3.37 Å", "Ag1": "8 Mg (4 at 2.83 and 4 at 2.88 Å), 2 Au at 3.25 Å and 4 Ag at 3.32 Å", "Ag2": "8 Mg (4 at 2.86, 2 at 2.88 and 2 at 2.89 Å) and 6 Ag (2 at 3.25 and 4 at 3.32 Å)", "Ag3": "8 Mg (2 at 2.83, 4 at 2.85 and 2 at 2.89 Å) and 4 Ag (2 at 3.23 and 2 at 3.25 Å)", "Au": "8 Mg (4 at 2.82 and 4 at 2.83 Å) and 2 Ag at 3.25 Å"}, "lowest_mixture_of_other_formulas": [{"formula": "MgAg", "space_group": "Pm-3m", "share_of_atoms": 0.5, "formation_energy_eV_per_atom": -0.211, "structure_is_from": "the Materials Project"}, {"formula": "Mg3Ag2Au", "space_group": "P-3m1", "share_of_atoms": 0.5, "formation_energy_eV_per_atom": -0.359, "structure_is_from": "Alexandria"}], "energy_above_that_mixture_meV_per_atom": 0}, "structure": {"cell": {"a": 4.691, "b": 14.084, "c": 6.508}, "sites": [["Mg", "4k", 0, 0, 0.2555], ["Mg", "8n", 0, 0.3358, 0.251], ["Ag", "2b", 0.5, 0, 0], ["Ag", "4i", 0, 0.1666, 0], ["Ag", "4j", 0, 0.1711, 0.5], ["Au", "2c", 0.5, 0, 0.5]], "relaxed_in": "r²SCAN", "before_relaxation": {"source": "a calculated one from the Alexandria database", "space_group": "Cmmm", "cell": {"a": 4.662, "b": 13.97, "c": 6.771}, "sites": [["Mg", "4k", 0, 0, 0.2562], ["Mg", "8n", 0, 0.3355, 0.2504], ["Ag", "2b", 0.5, 0, 0], ["Ag", "4i", 0, 0.1664, 0], ["Ag", "4j", 0, 0.171, 0.5], ["Au", "2c", 0.5, 0, 0.5]]}}, "notes_on_the_results": {"notes": ["The relaxed crystal is itself among the listed phases, one from Alexandria.", "No lower state came from starting with parallel spins."]}, "run_times": {"relaxation_and_ground_state": ["The learned potential PET-MAD, first guess at the structure, which DFT may not use (12 atoms): 11 s on 4 vCPUs (Intel Xeon).", "r²SCAN single point, 4 runs (12 atoms): from 17 s (144 k-points, light settings) to 26 s (144 k-points, spin-polarised, light settings) on 4 vCPUs (AMD EPYC), summing to 84 s.", "r²SCAN single point (12 atoms, 432 k-points): 6 s on 16 vCPUs (AMD EPYC).", "r²SCAN relaxation, 2 runs (12 atoms): 6 s (200 k-points, 5 steps) and 20 s (432 k-points, 6 steps) on 16 vCPUs (AMD EPYC).", "r²SCAN single point with band energies (12 atoms, 192 k-points, bands at 188 k-points): 11 s on 16 vCPUs (AMD EPYC).", "r²SCAN single point with density of states (12 atoms, 96 k-points, 768-point k-mesh for the density of states): 12 s on 16 vCPUs (AMD EPYC).", "r²SCAN+SOC single point with density of states (12 atoms, 96 k-points, 768-point k-mesh for the density of states): 32 s on 16 vCPUs (AMD EPYC).", "Together these used 30 vCPU-minutes."]}}